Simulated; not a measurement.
{"formula": "CsCl", "space_group": "Pm-3m", "property": "the elastic constants, and the bulk, shear and Young's moduli", "method": {"name": "small strains, starting from the crystal as relaxed in r²SCAN+rVV10", "program": "our DFT code", "run_in": "r²SCAN+rVV10", "as_run": ["Our DFT code strained the relaxed crystal, in r²SCAN+rVV10."], "in_general": "The cell is strained slightly along each independent direction, its atoms are relaxed, and the elastic constants are read from the stresses, in the ground state's own method and magnetic order. The moduli are Hill's means for a dense polycrystal at 0 K. They say how a perfect crystal gives at first, and nothing of when it yields or breaks. Our DFT code, VASP or ABINIT gives the forces and stresses, and our own scripts fit the constants to them. Outside our DFT code they also relax the atoms, and they correct VASP's stress for its cutoff."}, "notes": ["Our DFT code strained the relaxed crystal, in r²SCAN+rVV10."], "structure": {"cell": {"a": 4.085}, "sites": [["Cs", "1a", 0, 0, 0], ["Cl", "1b", 0.5, 0.5, 0.5]], "relaxed_in": "r²SCAN+rVV10", "starting_structure": "a measured one from the Crystallography Open Database"}, "values": {"bulk_modulus_in_GPa": 21, "shear_modulus_in_GPa": 13, "Young's_modulus_in_GPa": 32}, "notes_on_the_results": {"notes": ["Elastic constants in GPa (atoms relaxed under strains of about 1%): C₁₁ = 40.5, C₁₂ = 11.6, C₄₄ = 12.0.", "A polycrystal, by Hill's mean: bulk modulus 21.2 GPa, shear modulus 12.9 GPa, Young's modulus 32.2 GPa, Poisson's ratio 0.25."]}, "run_times": {"this_calculation": ["Our DFT code, r²SCAN+rVV10 relaxation in a fixed cell for the elastic constants, 2 runs (2 atoms, 256 k-points, 1 step): 4 to 7 s each on 4 vCPUs (Intel Xeon)."]}}